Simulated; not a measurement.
{"material": "Fe₂P on ZnO(0001)", "family": "contacts to zinc oxide and gallium oxide", "design": {"semiconductor": "ZnO", "face": "(0001)", "contact": "Fe2P"}, "name": "Fe₂P on ZnO(0001)", "semiconductor": "ZnO", "semiconductor_face": "(0001)", "contact": "Fe2P", "contact_structure": "relaxed from COD 9012615", "contact_space_group": "P-62m", "spin": "collinear, started from parallel moments", "terminating_element": null, "segregated_element": null, "method": "Periodic cells of alternating semiconductor and contact, each with two interfaces and its own orientation of the contact, which takes the strain. The learned potential PET-MAD chose each cell's endings and arrangement. Our DFT code then relaxed all but the semiconductor's middle in r²SCAN (PAW, 480 eV). That build's own runs of the bulk crystals set its energies and levels against tables of the crystals' lattices, energies of formation and HSE06 band edges. Those tables and the comparison with measurements were made beforehand, with older builds of our DFT code. A barrier joins r²SCAN's Fermi level to the bulk's HSE06 band edges through the electrostatic potential in that middle, with spin–orbit coupling in the valence edge. It is the named face's, and the interface energy is the mean of that face's and the opposite one's. The interface energy is against the bulk semiconductor and the strained contact, whose strain energy is r²SCAN's, at the chemical potentials given, which are in the middle of any range that is left free, and against the pure element for any added atoms. What any stress in that crystal adds to their difference is taken out. The comparison with measurements doesn't test that strain energy. The interface energy with no reservoir has each cell at the potentials that favour it least, of those that the two crystals allow. A relaxation has settled once its forces are under 0.12 eV/Å and the next step promises under 0.03 eV, or once they are under 0.35 eV/Å and two steps have gained under 0.03 eV.", "check_against_measurements": {"summary": "This method failed its comparison with measurements on such contacts. Against published electron barriers of 28 contacts on ZnO and β-Ga₂O₃, it was 0.57 eV off (root mean square), and 0.28 eV too low on average. The difference between two contacts was 0.75 eV off, which is worse than the 0.25 eV of predicting none, as it makes barriers vary with the metal far more than measured ones do. Compounds and interface energies are unchecked. That comparison came before the search was made to favour stoichiometric faces, and a rerun of most of its cases was still worse than predicting none. The calculated gaps of ZnO and β-Ga₂O₃ are only 2.50 and 4.19 eV, against a measured 3.35 (as quoted in Allen's thesis, University of Canterbury, 2008) and 4.88 (as quoted by Mock et al., Physical Review B 96, 245205, 2017), so hole barriers are probably too low. So these values are this method's, and aren't known to be a real contact's.", "properties": {}}, "notes": ["with one cell, the barrier is that of the arrangement found, and another search could give a different one", "on this polar face the barrier is rough, as the potential's slope in the semiconductor's middle is followed in a straight line to the face", "every interface is clean and at 0 K; the search lets the outer 3 to 4 Å of each crystal mix, which for a reactive metal can take up most or all of the contact, as that may be only 11 Å thick", "the search is short and can miss the lowest arrangement, and the barriers have no image lowering or band bending", "the k-mesh is shifted to leave out the zone's centre, so states at a band's very edge aren't sampled; a negative barrier means that the Fermi level lies in the band, and its size is rough", "VASP supplied the band edges' small steps from the k-mesh to the true extrema, and the spin–orbit shift", "in choosing the cells, any more or less O than a stoichiometric face has was priced at whichever end of the semiconductor's range of chemical potentials favours it least", "the search could add or remove outer atoms, so the element that meets the contact needn't be the one that usually ends this face"], "caution": "Some of these results are doubtful; see the notes after them.", "electron_barrier_eV": 0.27, "hole_barrier_eV": 2.23, "hse06_band_gap_eV": 2.5, "interface_energy_J_per_m2": 1.21, "interface_energy_with_no_reservoir_J_per_m2": 1.52, "values_are": "means over the cells", "cells_without_a_result": 0, "barrier_standard_error_eV": 0.27, "barrier_standard_error_is": "from the 0.27 eV by which such a contact's cells usually scatter", "chemical_potentials_against_the_elements_eV": {"Zn": -1.64, "O": -1.64, "Fe": -0.23, "P": -0.46}, "cells": [{"contact_face": "(10-10)", "contact_strains_percent": [-3.0, -4.8], "area_angstrom2": 36.3, "formula": "Fe38O36P22Zn36", "electron_barrier_eV": 0.27, "hole_barrier_eV": 2.23, "interface_energy_J_per_m2": 1.21, "rough_electron_barrier_at_the_opposite_face_eV": -0.09, "k_mesh": [6, 6, 1], "largest_force_eV_per_angstrom": 0.069, "relaxation_settled": true, "thickest_mixed_layer_angstrom": 0.0, "contact_atoms": 60, "contact_atoms_over_3.6_angstrom_from_the_semiconductors": 46, "structure_from_the_learned_potential": {"lattice_angstrom": [[6.478, 0.0, 0.0], [-3.239, 5.61, 0.0], [2.851, -0.183, 41.336]], "species": ["Fe", "Fe", "Fe", "Fe", "P", "P", "Fe", "Fe", "Fe", "P", "P", "Fe", "Fe", "P", "O", "O", "O", "O", "Zn", "Zn", "Zn", "Zn", "O", "O", "O", "O", "Zn", "Zn", "Zn", "Zn", "O", "O", "O", "O", "Zn", "Zn", "Zn", "Zn", "O", "O", "O", "O", "Zn", "Zn", "Zn", "Zn", "O", "O", "O", "O", "Zn", "Zn", "Zn", "Zn", "O", "O", "O", "O", "Zn", "Zn", "Zn", "Zn", "O", "O", "O", "O", "Zn", "Zn", "Zn", "Zn", "Zn", "O", "O", "O", "Zn", "O", "Zn", "Zn", "O", "O", "Zn", "O", "Zn", "Zn", "O", "Zn", "Fe", "P", "Fe", "P", "P", "Fe", "Fe", "Fe", "P", "P", "Fe", "Fe", "Fe", "Fe", "P", "P", "Fe", "Fe", "Fe", "Fe", "P", "P", "Fe", "Fe", "Fe", "Fe", "P", "P", "Fe", "Fe", "Fe", "Fe", "P", "P", "Fe", "Fe", "Fe", "Fe", "P", "P", "Fe", "Fe", "Fe", "Fe", "P", "P"], "cartesian_positions_angstrom": [[1.56, 2.765, -16.03], [-0.239, 5.461, -15.846], [3.668, 3.982, -15.29], [5.24, 1.147, -14.867], [-0.417, 3.292, -14.635], [1.031, 0.792, -14.636], [1.493, 4.222, -13.969], [2.789, 1.976, -13.969], [-0.987, 5.034, -13.504], [4.196, 0.547, -13.035], [3.583, 3.933, -13.112], [-0.078, 0.402, -12.663], [-1.309, 2.527, -12.661], [1.02, 2.458, -12.484], [1.549, 2.764, -10.896], [-1.569, 2.806, -10.712], [0.029, 0.037, -10.712], [3.248, 0.004, -10.703], [1.622, 4.726, -10.178], [3.286, 1.844, -10.179], [-1.584, 4.691, -10.164], [-0.075, 1.822, -9.961], [3.232, 1.889, -8.2], [1.633, 4.66, -8.199], [-1.621, 4.673, -8.166], [0.004, 1.872, -8.054], [3.244, 0.002, -7.558], [4.83, 2.825, -7.492], [3.243, 5.575, -7.492], [1.643, 2.818, -7.488], [-0.001, -0.004, -5.531], [4.853, 2.808, -5.531], [0.004, 5.613, -5.577], [1.624, 2.809, -5.53], [1.611, 4.68, -4.896], [3.239, 1.861, -4.896], [-1.609, 4.681, -4.9], [-0.002, 1.869, -4.903], [1.619, 4.675, -2.929], [3.239, 1.87, -2.929], [-1.619, 4.675, -2.929], [-0.0, 1.87, -2.929], [0.0, 0.0, -2.296], [4.858, 2.805, -2.296], [-0.0, 5.61, -2.296], [1.619, 2.805, -2.296], [0.0, 0.0, -0.316], [4.858, 2.805, -0.316], [-0.0, 5.61, -0.316], [1.619, 2.805, -0.316], [1.619, 4.675, 0.316], [3.239, 1.87, 0.316], [-1.619, 4.675, 0.316], [-0.0, 1.87, 0.316], [1.619, 4.675, 2.296], [3.239, 1.87, 2.296], [-1.619, 4.675, 2.296], [-0.0, 1.87, 2.296], [0.0, 0.0, 2.929], [4.858, 2.805, 2.929], [-0.0, 5.61, 2.929], [1.619, 2.805, 2.929], [-0.008, -0.002, 4.913], [4.852, 2.805, 4.911], [0.007, 5.608, 4.911], [1.619, 2.815, 4.912], [1.617, 4.676, 5.557], [3.229, 1.866, 5.523], [-1.62, 4.679, 5.514], [0.001, 1.871, 5.514], [4.845, 2.802, 8.066], [1.62, 4.679, 7.56], [0.005, 1.876, 7.496], [-1.615, 4.684, 7.497], [-0.017, 5.612, 8.15], [3.213, 1.859, 7.509], [6.498, 0.016, 8.122], [1.609, 2.795, 8.151], [-0.015, 5.608, 10.162], [0.055, 0.037, 10.121], [3.265, 1.89, 10.785], [1.604, 2.801, 10.162], [-1.631, 4.635, 10.834], [1.655, 4.699, 10.654], [-1.648, 2.792, 10.017], [-0.045, 1.888, 10.838], [4.906, 1.444, 13.099], [-0.581, 3.427, 12.816], [3.682, 3.562, 13.088], [5.31, -0.651, 13.208], [2.66, 1.562, 13.26], [0.766, 0.469, 13.705], [1.296, 3.022, 14.302], [3.241, -0.346, 14.307], [-0.426, 1.828, 14.932], [1.342, -1.244, 14.928], [3.672, 2.148, 15.164], [5.46, -0.556, 15.496], [1.449, 0.86, 16.03], [0.125, 3.84, 16.387], [2.164, 3.031, 16.502], [3.682, 0.403, 16.506], [-2.42, 3.974, 16.96], [-1.035, 1.572, 16.962], [1.173, 2.318, 18.26], [2.568, -0.101, 18.262], [0.407, 0.264, 17.895], [-0.926, 3.235, 18.372], [5.006, -0.822, 18.187], [3.61, 2.114, 18.757], [-2.458, 4.482, 19.592], [-0.612, 1.286, 19.593], [2.244, 3.343, 19.941], [3.991, 0.317, 19.94], [1.839, 1.092, 20.438], [0.007, 3.774, 20.18], [6.043, -0.218, 21.531], [4.197, 2.452, 21.206], [1.655, -1.001, 21.644], [-0.066, 1.982, 21.646], [3.553, -0.042, 22.008], [1.712, 3.145, 22.009], [3.705, 4.023, 23.366], [5.309, 1.246, 23.367], [3.229, 1.897, 23.092], [4.864, -0.899, 23.586], [1.328, 0.797, 22.988], [-0.293, 3.603, 23.561], [3.314, 0.327, 24.647], [1.909, 2.758, 24.647], [1.54, -0.84, 25.075], [0.012, 1.804, 25.078]]}, "structure_relaxed_in_r2scan": {"lattice_angstrom": [[6.478, 0.0, 0.0], [-3.239, 5.61, 0.0], [2.808, -0.267, 42.262]], "species": ["Fe", "Fe", "Fe", "Fe", "P", "P", "Fe", "Fe", "Fe", "P", "P", "Fe", "Fe", "P", "O", "O", "O", "O", "Zn", "Zn", "Zn", "Zn", "O", "O", "O", "O", "Zn", "Zn", "Zn", "Zn", "O", "O", "O", "O", "Zn", "Zn", "Zn", "Zn", "O", "O", "O", "O", "Zn", "Zn", "Zn", "Zn", "O", "O", "O", "O", "Zn", "Zn", "Zn", "Zn", "O", "O", "O", "O", "Zn", "Zn", "Zn", "Zn", "O", "O", "O", "O", "Zn", "Zn", "Zn", "Zn", "Zn", "O", "O", "O", "Zn", "O", "Zn", "Zn", "O", "O", "Zn", "O", "Zn", "Zn", "O", "Zn", "Fe", "P", "Fe", "P", "P", "Fe", "Fe", "Fe", "P", "P", "Fe", "Fe", "Fe", "Fe", "P", "P", "Fe", "Fe", "Fe", "Fe", "P", "P", "Fe", "Fe", "Fe", "Fe", "P", "P", "Fe", "Fe", "Fe", "Fe", "P", "P", "Fe", "Fe", "Fe", "Fe", "P", "P", "Fe", "Fe", "Fe", "Fe", "P", "P"], "cartesian_positions_angstrom": [[1.433, 2.675, -16.118], [-0.222, 5.494, -16.037], [3.81, 4.085, -15.439], [5.275, 1.161, -15.0], [-0.399, 3.329, -14.776], [1.089, 0.755, -14.775], [1.497, 4.212, -13.978], [2.766, 1.952, -13.954], [-0.97, 5.007, -13.593], [4.232, 0.548, -13.089], [3.586, 3.905, -13.205], [0.015, 0.4, -12.71], [-1.26, 2.546, -12.685], [1.064, 2.549, -12.486], [1.549, 2.789, -10.879], [-1.583, 2.782, -10.714], [0.022, 0.041, -10.715], [3.244, 0.001, -10.646], [1.624, 4.741, -10.162], [3.268, 1.842, -10.175], [-1.592, 4.68, -10.179], [-0.064, 1.83, -9.959], [3.226, 1.893, -8.182], [1.636, 4.659, -8.174], [-1.628, 4.666, -8.162], [0.003, 1.872, -8.047], [3.238, 0.001, -7.574], [4.829, 2.822, -7.495], [3.247, 5.576, -7.492], [1.64, 2.819, -7.479], [-0.002, -0.005, -5.523], [4.85, 2.807, -5.525], [-0.0, 5.612, -5.577], [1.62, 2.809, -5.516], [1.607, 4.684, -4.902], [3.236, 1.86, -4.901], [-1.611, 4.681, -4.905], [-0.006, 1.87, -4.906], [1.619, 4.675, -2.929], [3.239, 1.87, -2.929], [-1.619, 4.675, -2.929], [0.0, 1.87, -2.929], [0.0, 0.0, -2.296], [4.858, 2.805, -2.296], [0.0, 5.61, -2.296], [1.619, 2.805, -2.296], [0.0, 0.0, -0.316], [4.858, 2.805, -0.316], [0.0, 5.61, -0.316], [1.619, 2.805, -0.316], [1.619, 4.675, 0.316], [3.239, 1.87, 0.316], [-1.619, 4.675, 0.316], [0.0, 1.87, 0.316], [1.619, 4.675, 2.296], [3.239, 1.87, 2.296], [-1.619, 4.675, 2.296], [0.0, 1.87, 2.296], [0.0, 0.0, 2.929], [4.858, 2.805, 2.929], [0.0, 5.61, 2.929], [1.619, 2.805, 2.929], [0.0, 0.002, 4.904], [4.852, 2.804, 4.905], [0.006, 5.609, 4.907], [1.617, 2.814, 4.904], [1.625, 4.679, 5.552], [3.229, 1.87, 5.532], [-1.619, 4.678, 5.529], [0.0, 1.873, 5.527], [4.849, 2.796, 8.102], [1.644, 4.683, 7.534], [0.004, 1.875, 7.499], [-1.61, 4.675, 7.503], [0.007, 5.606, 8.137], [3.214, 1.865, 7.508], [6.508, 0.018, 8.161], [1.606, 2.809, 8.162], [0.017, 5.598, 10.119], [0.085, 0.046, 10.137], [3.202, 1.858, 10.737], [1.582, 2.817, 10.148], [-1.592, 4.622, 10.794], [1.654, 4.694, 10.767], [-1.676, 2.767, 10.055], [-0.058, 1.902, 10.876], [5.343, 1.618, 13.596], [-0.458, 3.614, 12.801], [3.979, 3.821, 13.66], [5.605, -0.478, 13.024], [3.095, 1.8, 13.136], [1.175, 0.686, 13.915], [1.522, 3.128, 14.399], [3.493, -0.205, 14.384], [-0.15, 1.978, 15.462], [1.654, -1.116, 15.464], [3.753, 2.174, 15.514], [5.707, -0.431, 15.573], [1.613, 0.932, 16.487], [0.212, 3.856, 16.712], [2.246, 3.128, 16.989], [3.832, 0.376, 16.976], [-2.339, 4.029, 17.392], [-0.926, 1.572, 17.393], [1.234, 2.335, 18.768], [2.64, -0.096, 18.762], [0.502, 0.295, 18.431], [-0.812, 3.274, 18.796], [5.077, -0.794, 18.667], [3.63, 2.101, 19.081], [-2.448, 4.434, 20.106], [-0.627, 1.284, 20.103], [2.238, 3.299, 20.554], [3.982, 0.295, 20.558], [1.742, 0.983, 20.957], [0.018, 3.766, 20.729], [5.892, -0.341, 22.037], [4.155, 2.4, 21.793], [1.62, -1.085, 22.236], [-0.119, 1.943, 22.212], [3.477, -0.08, 22.692], [1.669, 3.044, 22.671], [3.695, 3.969, 24.044], [5.289, 1.194, 24.033], [3.232, 1.867, 23.771], [4.867, -0.945, 24.257], [1.214, 0.707, 23.803], [-0.367, 3.505, 24.219], [3.274, 0.274, 25.337], [1.881, 2.685, 25.356], [1.509, -0.941, 25.844], [-0.029, 1.752, 25.856]]}}], "notes_on_the_results": {"notes": ["at electron barriers under 0.37 eV the Fermi level is inside r²SCAN's own conduction band, whose electrons may hold the barrier up", "the search could add or remove atoms at the chemical potentials given, as if from a reservoir, and the interface energy includes what that gained; had the two crystals been their only source, with pure elements left over, the same cells would give 1.52 J/m², or less if those elements reacted in turn", "the learned potential has no spin; in r²SCAN the moments were started parallel, and some may have turned over; no other start was tried, though another order may lie lower, and the real crystal may be antiferromagnetic or nonmagnetic"]}, "run_times": ["structure search with the learned potential PET-MAD, 2 runs (89 to 132 atoms): 358 to 751 s each on 16 vCPUs (AMD EPYC).", "r²SCAN relaxation in our DFT code (132 atoms): 1,030 s on 16 vCPUs (Intel Xeon).", "r²SCAN relaxation of a contact's cell in our DFT code (132 atoms): 224 s on 32 vCPUs (AMD EPYC).", "r²SCAN single point of a contact's cell in our DFT code (132 atoms): 630 s on 60 vCPUs (AMD EPYC).", "r²SCAN single point of the bulk semiconductor in our DFT code (4 atoms): 3 s on 16 vCPUs (AMD EPYC).", "r²SCAN single points of the bulk references in our DFT code, 6 runs (1 to 9 atoms): 3 to 237 s each on 8 vCPUs (AMD EPYC, Intel Xeon).", "r²SCAN relaxation of the bulk contact, strained and unstrained, in our DFT code (9 atoms): 489 s on 4 vCPUs (AMD EPYC)."]}